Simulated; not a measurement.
{"series": "XPS lines: interstitial H in a stack of monoclinic HfO₂(001) on amorphous SiO₂, by its depth at interface 1, monoclinic HfO₂(001) under amorphous SiO₂", "what_changes": "its depth. The atom with the hole differs too, as each member says", "about": "These values are gathered from the members' own records, and the series may have further members that aren't given here. A pair of members is compared in the methods that have both. The methods disagree on it if two put it in opposite orders, each by more than any stated margin, and it's otherwise too close to tell if one is within that margin. Signs are counted likewise. A percentage is null where the mean size is within the margin. Agreement between methods doesn't show that they're right.", "quantities": [{"quantity": "the change that the defect makes in an atom's Hf 4f binding energy, in eV, with the defect in charge +1", "methods_and_checks": ["XPS binding energies by ΔSCF in VASP 6.6.1, with plane waves to 420 eV and PAW potentials, in the screened hybrid HSE06, the meta-GGA r²SCAN and the GGA PBEsol, each self-consistent. A binding energy is the total energy with one core electron taken from one atom, less the ground state's, with the atoms held. The valence electrons relax about the hole. The hole is spherical and has no spin, and the other core electrons are frozen, so there are no multiplets, spin–orbit splittings, satellites or widths. The structures were relaxed beforehand in our DFT code's HSE06. The runs have the one k-point (¼, ¼, ¼). The electron leaves the cell, and the hole's periodic images are removed by this study's own solution of Komsa and Pasquarello's model, with the layers' calculated optical permittivities. That leaves a lone hole at its nearest interface, with the thick layer on each side going on for ever, and with any layer of under 8.5 Å between them as it is. No layer has free carriers. The defect has the lowest form that a search found near its site, from starts that were built by rule or proposed by learned potentials. It's named as it was built, and its bonds show what it became. Only a few of the added and near atoms have a hole. Most near ones were picked for a bond to an added atom or for the largest change of their potential in our DFT code, so they aren't typical. Each charge has the spin that a search for lower electronic states found in our DFT code, and keeps it with the hole. Of the charges that stayed at the defect, those given are up to three that HSE06 has lowest as the Fermi level crosses the gap of monoclinic HfO₂, with the one at its top, and the neutral one of a bare O vacancy. None under −4 was tried, and those over +4 only for some impurities and added protons. The defect's own images are removed by that model too, with static permittivities, and its cell is lined up with the clean stack at the far atoms. Each binding energy is calculated as a difference from the same line in a gas. A shift uses no measured value. The valence edge of monoclinic HfO₂ is its bulk's, at the layer's middle in the clean stack, in each functional's own bands, and a crystal's includes spin–orbit coupling. Its distance from this cell's last filled level is our DFT code's, with r²SCAN's for PBEsol. A measurement from the Fermi level is higher by that level's height over the edge. Against measurements, this study's HSE06 values (r²SCAN's at metals) were off on average by 0.32 eV (28.4%) in 55 shifts of atoms at interfaces or defects (with the right sign in 50 of the 51 of 0.3 eV or more), 0.33 eV (12.1%) in 16 shifts between layers (with the right sign in 16 of the 16 of 0.3 eV or more) and 0.42 eV (42% of a typical shift of 1 eV) in 38 lines counted from another element's or from a metal's Fermi level. Our marks are 25% with nine right signs in ten for each of the first two groups, and 0.5 eV for the third. By those, the first misses. Without GeO₂'s values, whose miss led us to change Ge's PAW file, the first group was 0.29 eV (26.6%) off, and the first misses. 49 more measured values have no calculated one. A measured peak's assignment to a bonding is itself often inferred, and some were measured on another shell, as Ga's and Ge's 3d. As a test of the frozen core, HSE06's shifts between gas molecules were set against all-electron ΔSCF in PySCF: Hf 4f was, on average over 3 shifts, 0.29 eV (21%) too large. Each value is one atom's, in one small model, and atoms of one bonding differ by a few tenths of an eV in a glass. The core is frozen but for the hole."], "members": [{"member": "interstitial H, 4.8 Å into the monoclinic HfO₂ from interface 1: Hf33, 3.4 Å from the defect's centre, with bonds to seven O", "HSE06": 0.22, "r²SCAN": 0.21, "PBEsol": 0.19}, {"member": "interstitial H, 0.4 Å into the amorphous SiO₂ from interface 1: Hf42, 2.6 Å from the defect's centre, with bonds to seven O", "HSE06": 0.79, "r²SCAN": 0.75, "PBEsol": 0.69}, {"member": "interstitial H, 0.4 Å into the amorphous SiO₂ from interface 1: Hf47, 2.5 Å from the defect's centre, with bonds to seven O", "HSE06": 0.76, "r²SCAN": 0.73, "PBEsol": 0.68}, {"member": "interstitial H, 1.5 Å into the amorphous SiO₂ from interface 1: Hf46, 5.3 Å from the defect's centre, with bonds to six O", "HSE06": 0.24, "r²SCAN": 0.23, "PBEsol": 0.22}], "agreement": {"margin": 0.1, "all methods": {"on_each_member's_sign": {"agree": 4, "disagree": 0}, "on_each_pair's_order": {"agree": 4, "disagree": 0, "too_close_to_tell": 2}}, "r²SCAN against HSE06": {"on_each_member's_sign": {"agree": 4, "disagree": 0}, "on_each_pair's_order": {"agree": 4, "disagree": 0, "too_close_to_tell": 2}, "mean_difference": -0.0225, "mean_absolute_difference_as_percent_of_the_mean_size": 4.5, "mean_absolute_difference_in_changes_between_members_as_percent_of_their_mean_size": 4.9}, "PBEsol against HSE06": {"on_each_member's_sign": {"agree": 4, "disagree": 0}, "on_each_pair's_order": {"agree": 4, "disagree": 0, "too_close_to_tell": 2}, "mean_difference": -0.0575, "mean_absolute_difference_as_percent_of_the_mean_size": 11.4, "mean_absolute_difference_in_changes_between_members_as_percent_of_their_mean_size": 13.0}}}, {"quantity": "the change that the defect makes in an atom's O 1s binding energy, in eV, with the defect in charge +1", "methods_and_checks": ["XPS binding energies by ΔSCF in VASP 6.6.1, with plane waves to 420 eV and PAW potentials, in the screened hybrid HSE06, the meta-GGA r²SCAN and the GGA PBEsol, each self-consistent. A binding energy is the total energy with one core electron taken from one atom, less the ground state's, with the atoms held. The valence electrons relax about the hole. The hole is spherical and has no spin, and the other core electrons are frozen, so there are no multiplets, spin–orbit splittings, satellites or widths. The structures were relaxed beforehand in our DFT code's HSE06. The runs have the one k-point (¼, ¼, ¼). The electron leaves the cell, and the hole's periodic images are removed by this study's own solution of Komsa and Pasquarello's model, with the layers' calculated optical permittivities. That leaves a lone hole at its nearest interface, with the thick layer on each side going on for ever, and with any layer of under 8.5 Å between them as it is. No layer has free carriers. The defect has the lowest form that a search found near its site, from starts that were built by rule or proposed by learned potentials. It's named as it was built, and its bonds show what it became. Only a few of the added and near atoms have a hole. Most near ones were picked for a bond to an added atom or for the largest change of their potential in our DFT code, so they aren't typical. Each charge has the spin that a search for lower electronic states found in our DFT code, and keeps it with the hole. Of the charges that stayed at the defect, those given are up to three that HSE06 has lowest as the Fermi level crosses the gap of monoclinic HfO₂, with the one at its top, and the neutral one of a bare O vacancy. None under −4 was tried, and those over +4 only for some impurities and added protons. The defect's own images are removed by that model too, with static permittivities, and its cell is lined up with the clean stack at the far atoms. Each binding energy is calculated as a difference from the same line in a gas, and put on an absolute scale by the measured O 1s at 539.9 eV in H₂O (as given in Huang, J. Chem. Theory Comput., 20, 7990, 2024). A shift uses no measured value. The valence edge of monoclinic HfO₂ is its bulk's, at the layer's middle in the clean stack, in each functional's own bands, and a crystal's includes spin–orbit coupling. Its distance from this cell's last filled level is our DFT code's, with r²SCAN's for PBEsol. A measurement from the Fermi level is higher by that level's height over the edge. Against measurements, this study's HSE06 values (r²SCAN's at metals) were off on average by 0.32 eV (28.4%) in 55 shifts of atoms at interfaces or defects (with the right sign in 50 of the 51 of 0.3 eV or more), 0.33 eV (12.1%) in 16 shifts between layers (with the right sign in 16 of the 16 of 0.3 eV or more) and 0.42 eV (42% of a typical shift of 1 eV) in 38 lines counted from another element's or from a metal's Fermi level. Our marks are 25% with nine right signs in ten for each of the first two groups, and 0.5 eV for the third. By those, the first misses. Without GeO₂'s values, whose miss led us to change Ge's PAW file, the first group was 0.29 eV (26.6%) off, and the first misses. 49 more measured values have no calculated one. A measured peak's assignment to a bonding is itself often inferred, and some were measured on another shell, as Ga's and Ge's 3d. Of the shifts in the first two groups, O's 12 were 0.50 eV (32.1%) off. As a test of the frozen core, HSE06's shifts between gas molecules were set against all-electron ΔSCF in PySCF: O 1s was, on average over 15 shifts, 0.02 eV (1%) off. Each value is one atom's, in one small model, and atoms of one bonding differ by a few tenths of an eV in a glass. The core is frozen but for the hole."], "members": [{"member": "interstitial H, 4.8 Å into the monoclinic HfO₂ from interface 1: O79, 3.3 Å from the defect's centre, with bonds to four Hf", "HSE06": 0.19, "r²SCAN": 0.18, "PBEsol": 0.16}, {"member": "interstitial H, 4.8 Å into the monoclinic HfO₂ from interface 1: O88, bonded to the added H, with bonds to three Hf and one H", "HSE06": 2.55, "r²SCAN": 2.51, "PBEsol": 2.3}, {"member": "interstitial H, 0.4 Å into the amorphous SiO₂ from interface 1: O241, bonded to the added H, with bonds to two Hf and one H", "HSE06": 2.78, "r²SCAN": 2.72, "PBEsol": 2.53}, {"member": "interstitial H, 0.4 Å into the amorphous SiO₂ from interface 1: O248, 6.4 Å from the defect's centre, with bonds to two Si and one Hf", "HSE06": 0.21, "r²SCAN": 0.2, "PBEsol": 0.18}, {"member": "interstitial H, 0.4 Å into the amorphous SiO₂ from interface 1: O249, bonded to the added H, with bonds to two Hf and one H", "HSE06": 2.89, "r²SCAN": 2.84, "PBEsol": 2.63}, {"member": "interstitial H, 1.5 Å into the amorphous SiO₂ from interface 1: O138, 3.4 Å from the defect's centre, with bonds to two Hf and one Si", "HSE06": 0.2, "r²SCAN": 0.18, "PBEsol": 0.18}, {"member": "interstitial H, 1.5 Å into the amorphous SiO₂ from interface 1: O266, bonded to the added H, with bonds to one H, one Hf and one Si", "HSE06": 2.51, "r²SCAN": 2.48, "PBEsol": 2.35}, {"member": "interstitial H, 2.2 Å into the amorphous SiO₂ from interface 1: O211, bonded to the added H, with bonds to one H and one Si", "note": "With the defect in charge +1, 4 bonds beyond the defect's own atoms have formed or broken, so the changes include a rearrangement of the stack.", "HSE06": 0.73, "r²SCAN": 0.72, "PBEsol": 0.64}, {"member": "interstitial H, 2.2 Å into the amorphous SiO₂ from interface 1: O249, 3.0 Å from the defect's centre, with bonds to two Hf and one Si", "note": "With the defect in charge +1, 4 bonds beyond the defect's own atoms have formed or broken, so the changes include a rearrangement of the stack.", "HSE06": 2.13, "r²SCAN": 2.07, "PBEsol": 1.95}, {"member": "interstitial H, 6.7 Å into the amorphous SiO₂ from interface 1: O236, 4.0 Å from the defect's centre, with bonds to two Si", "HSE06": 0.78, "r²SCAN": 0.77, "PBEsol": 0.75}, {"member": "interstitial H, 6.7 Å into the amorphous SiO₂ from interface 1: O257, bonded to the added H, with bonds to two Si and one H", "HSE06": 4.27, "r²SCAN": 4.23, "PBEsol": 4.04}], "agreement": {"margin": 0.1, "all methods": {"on_each_member's_sign": {"agree": 11, "disagree": 0}, "on_each_pair's_order": {"agree": 49, "disagree": 0, "too_close_to_tell": 6}}, "r²SCAN against HSE06": {"on_each_member's_sign": {"agree": 11, "disagree": 0}, "on_each_pair's_order": {"agree": 50, "disagree": 0, "too_close_to_tell": 5}, "mean_difference": -0.0309, "mean_absolute_difference_as_percent_of_the_mean_size": 1.8, "mean_absolute_difference_in_changes_between_members_as_percent_of_their_mean_size": 1.5}, "PBEsol against HSE06": {"on_each_member's_sign": {"agree": 11, "disagree": 0}, "on_each_pair's_order": {"agree": 49, "disagree": 0, "too_close_to_tell": 6}, "mean_difference": -0.139, "mean_absolute_difference_as_percent_of_the_mean_size": 8.0, "mean_absolute_difference_in_changes_between_members_as_percent_of_their_mean_size": 7.3}}}, {"quantity": "the change that the defect makes in an atom's Hf 4f binding energy, in eV, with the defect in charge −1", "methods_and_checks": ["XPS binding energies by ΔSCF in VASP 6.6.1, with plane waves to 420 eV and PAW potentials, in the screened hybrid HSE06, the meta-GGA r²SCAN and the GGA PBEsol, each self-consistent. A binding energy is the total energy with one core electron taken from one atom, less the ground state's, with the atoms held. The valence electrons relax about the hole. The hole is spherical and has no spin, and the other core electrons are frozen, so there are no multiplets, spin–orbit splittings, satellites or widths. The structures were relaxed beforehand in our DFT code's HSE06. The runs have the one k-point (¼, ¼, ¼). The electron leaves the cell, and the hole's periodic images are removed by this study's own solution of Komsa and Pasquarello's model, with the layers' calculated optical permittivities. That leaves a lone hole at its nearest interface, with the thick layer on each side going on for ever, and with any layer of under 8.5 Å between them as it is. No layer has free carriers. The defect has the lowest form that a search found near its site, from starts that were built by rule or proposed by learned potentials. It's named as it was built, and its bonds show what it became. Only a few of the added and near atoms have a hole. Most near ones were picked for a bond to an added atom or for the largest change of their potential in our DFT code, so they aren't typical. Each charge has the spin that a search for lower electronic states found in our DFT code, and keeps it with the hole. Of the charges that stayed at the defect, those given are up to three that HSE06 has lowest as the Fermi level crosses the gap of monoclinic HfO₂, with the one at its top, and the neutral one of a bare O vacancy. None under −4 was tried, and those over +4 only for some impurities and added protons. The defect's own images are removed by that model too, with static permittivities, and its cell is lined up with the clean stack at the far atoms. Each binding energy is calculated as a difference from the same line in a gas. A shift uses no measured value. The valence edge of monoclinic HfO₂ is its bulk's, at the layer's middle in the clean stack, in each functional's own bands, and a crystal's includes spin–orbit coupling. Its distance from this cell's last filled level is our DFT code's, with r²SCAN's for PBEsol. A measurement from the Fermi level is higher by that level's height over the edge. Against measurements, this study's HSE06 values (r²SCAN's at metals) were off on average by 0.32 eV (28.4%) in 55 shifts of atoms at interfaces or defects (with the right sign in 50 of the 51 of 0.3 eV or more), 0.33 eV (12.1%) in 16 shifts between layers (with the right sign in 16 of the 16 of 0.3 eV or more) and 0.42 eV (42% of a typical shift of 1 eV) in 38 lines counted from another element's or from a metal's Fermi level. Our marks are 25% with nine right signs in ten for each of the first two groups, and 0.5 eV for the third. By those, the first misses. Without GeO₂'s values, whose miss led us to change Ge's PAW file, the first group was 0.29 eV (26.6%) off, and the first misses. 49 more measured values have no calculated one. A measured peak's assignment to a bonding is itself often inferred, and some were measured on another shell, as Ga's and Ge's 3d. As a test of the frozen core, HSE06's shifts between gas molecules were set against all-electron ΔSCF in PySCF: Hf 4f was, on average over 3 shifts, 0.29 eV (21%) too large. Each value is one atom's, in one small model, and atoms of one bonding differ by a few tenths of an eV in a glass. The core is frozen but for the hole."], "members": [{"member": "interstitial H, 4.5 Å into the monoclinic HfO₂ from interface 1: Hf33, bonded to the added H, with bonds to seven O and one H", "HSE06": -0.53, "r²SCAN": -0.5, "PBEsol": -0.47}, {"member": "interstitial H, 1.2 Å into the monoclinic HfO₂ from interface 1: Hf42, bonded to the added H, with bonds to seven O and one H", "HSE06": -0.52, "r²SCAN": -0.5, "PBEsol": -0.46}, {"member": "interstitial H, 1.2 Å into the monoclinic HfO₂ from interface 1: Hf47, 3.2 Å from the defect's centre, with bonds to seven O", "HSE06": -0.34, "r²SCAN": -0.33, "PBEsol": -0.3}, {"member": "interstitial H, 0.8 Å into the amorphous SiO₂ from interface 1: Hf46, bonded to the added H, with bonds to six O and one H", "HSE06": -0.41, "r²SCAN": -0.4, "PBEsol": -0.39}], "agreement": {"margin": 0.1, "all methods": {"on_each_member's_sign": {"agree": 4, "disagree": 0}, "on_each_pair's_order": {"agree": 2, "disagree": 0, "too_close_to_tell": 4}}, "r²SCAN against HSE06": {"on_each_member's_sign": {"agree": 4, "disagree": 0}, "on_each_pair's_order": {"agree": 2, "disagree": 0, "too_close_to_tell": 4}, "mean_difference": 0.0175, "mean_absolute_difference_as_percent_of_the_mean_size": 3.9, "mean_absolute_difference_in_changes_between_members_as_percent_of_their_mean_size": 10.3}, "PBEsol against HSE06": {"on_each_member's_sign": {"agree": 4, "disagree": 0}, "on_each_pair's_order": {"agree": 2, "disagree": 0, "too_close_to_tell": 4}, "mean_difference": 0.045, "mean_absolute_difference_as_percent_of_the_mean_size": 10.0, "mean_absolute_difference_in_changes_between_members_as_percent_of_their_mean_size": 20.6}}}, {"quantity": "the change that the defect makes in an atom's O 1s binding energy, in eV, with the defect in charge −1", "methods_and_checks": ["XPS binding energies by ΔSCF in VASP 6.6.1, with plane waves to 420 eV and PAW potentials, in the screened hybrid HSE06, the meta-GGA r²SCAN and the GGA PBEsol, each self-consistent. A binding energy is the total energy with one core electron taken from one atom, less the ground state's, with the atoms held. The valence electrons relax about the hole. The hole is spherical and has no spin, and the other core electrons are frozen, so there are no multiplets, spin–orbit splittings, satellites or widths. The structures were relaxed beforehand in our DFT code's HSE06. The runs have the one k-point (¼, ¼, ¼). The electron leaves the cell, and the hole's periodic images are removed by this study's own solution of Komsa and Pasquarello's model, with the layers' calculated optical permittivities. That leaves a lone hole at its nearest interface, with the thick layer on each side going on for ever, and with any layer of under 8.5 Å between them as it is. No layer has free carriers. The defect has the lowest form that a search found near its site, from starts that were built by rule or proposed by learned potentials. It's named as it was built, and its bonds show what it became. Only a few of the added and near atoms have a hole. Most near ones were picked for a bond to an added atom or for the largest change of their potential in our DFT code, so they aren't typical. Each charge has the spin that a search for lower electronic states found in our DFT code, and keeps it with the hole. Of the charges that stayed at the defect, those given are up to three that HSE06 has lowest as the Fermi level crosses the gap of monoclinic HfO₂, with the one at its top, and the neutral one of a bare O vacancy. None under −4 was tried, and those over +4 only for some impurities and added protons. The defect's own images are removed by that model too, with static permittivities, and its cell is lined up with the clean stack at the far atoms. Each binding energy is calculated as a difference from the same line in a gas, and put on an absolute scale by the measured O 1s at 539.9 eV in H₂O (as given in Huang, J. Chem. Theory Comput., 20, 7990, 2024). A shift uses no measured value. The valence edge of monoclinic HfO₂ is its bulk's, at the layer's middle in the clean stack, in each functional's own bands, and a crystal's includes spin–orbit coupling. Its distance from this cell's last filled level is our DFT code's, with r²SCAN's for PBEsol. A measurement from the Fermi level is higher by that level's height over the edge. Against measurements, this study's HSE06 values (r²SCAN's at metals) were off on average by 0.32 eV (28.4%) in 55 shifts of atoms at interfaces or defects (with the right sign in 50 of the 51 of 0.3 eV or more), 0.33 eV (12.1%) in 16 shifts between layers (with the right sign in 16 of the 16 of 0.3 eV or more) and 0.42 eV (42% of a typical shift of 1 eV) in 38 lines counted from another element's or from a metal's Fermi level. Our marks are 25% with nine right signs in ten for each of the first two groups, and 0.5 eV for the third. By those, the first misses. Without GeO₂'s values, whose miss led us to change Ge's PAW file, the first group was 0.29 eV (26.6%) off, and the first misses. 49 more measured values have no calculated one. A measured peak's assignment to a bonding is itself often inferred, and some were measured on another shell, as Ga's and Ge's 3d. Of the shifts in the first two groups, O's 12 were 0.50 eV (32.1%) off. As a test of the frozen core, HSE06's shifts between gas molecules were set against all-electron ΔSCF in PySCF: O 1s was, on average over 15 shifts, 0.02 eV (1%) off. Each value is one atom's, in one small model, and atoms of one bonding differ by a few tenths of an eV in a glass. The core is frozen but for the hole."], "members": [{"member": "interstitial H, 4.5 Å into the monoclinic HfO₂ from interface 1: O79, 2.1 Å from the defect's centre, with bonds to four Hf", "HSE06": -0.57, "r²SCAN": -0.55, "PBEsol": -0.5}, {"member": "interstitial H, 4.5 Å into the monoclinic HfO₂ from interface 1: O88, 2.6 Å from the defect's centre, with bonds to three Hf", "HSE06": -0.25, "r²SCAN": -0.24, "PBEsol": -0.2}, {"member": "interstitial H, 1.2 Å into the monoclinic HfO₂ from interface 1: O241, 2.3 Å from the defect's centre, with bonds to two Hf", "HSE06": -0.48, "r²SCAN": -0.47, "PBEsol": -0.41}, {"member": "interstitial H, 0.8 Å into the amorphous SiO₂ from interface 1: O266, 5.5 Å from the defect's centre, with bonds to one Hf and one Si", "HSE06": -0.23, "r²SCAN": -0.22, "PBEsol": -0.2}, {"member": "interstitial H, 1.3 Å into the amorphous SiO₂ from interface 1: O248, 2.2 Å from the defect's centre, with bonds to one Hf and one Si", "note": "Going by the potential at this atom in our DFT code's HSE06, a cell of twice the area would add +0.12 eV to its line.", "HSE06": -3.17, "r²SCAN": -3.16, "PBEsol": -2.97}, {"member": "interstitial H, 1.3 Å into the amorphous SiO₂ from interface 1: O249, 5.2 Å from the defect's centre, with bonds to two Hf", "HSE06": -0.19, "r²SCAN": -0.18, "PBEsol": -0.17}, {"member": "interstitial H, 1.5 Å into the amorphous SiO₂ from interface 1: O138, 5.0 Å from the defect's centre, with bonds to two Hf", "note": "With the defect in charge −1, Si166 lies 1.3 Å from its own site in the clean stack.", "HSE06": -1.86, "r²SCAN": -1.81, "PBEsol": -1.7}, {"member": "interstitial H, 1.5 Å into the amorphous SiO₂ from interface 1: O266, 2.5 Å from the defect's centre, with bonds to one Hf and one Si", "note": "With the defect in charge −1, Si166 lies 1.3 Å from its own site in the clean stack.", "HSE06": -0.44, "r²SCAN": -0.42, "PBEsol": -0.39}, {"member": "interstitial H, 2.3 Å into the amorphous SiO₂ from interface 1: O211, 2.1 Å from the defect's centre, with bonds to one Hf and one Si", "note": "With the defect in charge −1, O211 lies 2.0 Å from its own site in the clean stack; 7 bonds beyond the defect's own atoms have formed or broken, so the changes include a rearrangement of the stack.", "HSE06": -2.89, "r²SCAN": -2.89, "PBEsol": -2.7}, {"member": "interstitial H, 2.3 Å into the amorphous SiO₂ from interface 1: O249, 2.8 Å from the defect's centre, with bonds to two Hf and one Si", "note": "With the defect in charge −1, O211 lies 2.0 Å from its own site in the clean stack; 7 bonds beyond the defect's own atoms have formed or broken, so the changes include a rearrangement of the stack.", "HSE06": 1.38, "r²SCAN": 1.36, "PBEsol": 1.28}, {"member": "interstitial H, 5.2 Å into the amorphous SiO₂ from interface 2: O236, 2.3 Å from the defect's centre, with bonds to two Si", "HSE06": -2.66, "r²SCAN": -2.62, "PBEsol": -2.52}, {"member": "interstitial H, 5.2 Å into the amorphous SiO₂ from interface 2: O257, 4.8 Å from the defect's centre, with bonds to two Si", "HSE06": -0.54, "r²SCAN": -0.53, "PBEsol": -0.51}], "agreement": {"margin": 0.1, "all methods": {"on_each_member's_sign": {"agree": 12, "disagree": 0}, "on_each_pair's_order": {"agree": 58, "disagree": 0, "too_close_to_tell": 8}}, "r²SCAN against HSE06": {"on_each_member's_sign": {"agree": 12, "disagree": 0}, "on_each_pair's_order": {"agree": 58, "disagree": 0, "too_close_to_tell": 8}, "mean_difference": 0.0142, "mean_absolute_difference_as_percent_of_the_mean_size": 1.4, "mean_absolute_difference_in_changes_between_members_as_percent_of_their_mean_size": 1.3}, "PBEsol against HSE06": {"on_each_member's_sign": {"agree": 12, "disagree": 0}, "on_each_pair's_order": {"agree": 58, "disagree": 0, "too_close_to_tell": 8}, "mean_difference": 0.0758, "mean_absolute_difference_as_percent_of_the_mean_size": 7.6, "mean_absolute_difference_in_changes_between_members_as_percent_of_their_mean_size": 6.4}}}, {"quantity": "the change that the defect makes in an atom's Si 2p binding energy, in eV, with the defect in charge +1", "methods_and_checks": ["XPS binding energies by ΔSCF in VASP 6.6.1, with plane waves to 420 eV and PAW potentials, in the screened hybrid HSE06, the meta-GGA r²SCAN and the GGA PBEsol, each self-consistent. A binding energy is the total energy with one core electron taken from one atom, less the ground state's, with the atoms held. The valence electrons relax about the hole. The hole is spherical and has no spin, and the other core electrons are frozen, so there are no multiplets, spin–orbit splittings, satellites or widths. The structures were relaxed beforehand in our DFT code's HSE06. The runs have the one k-point (¼, ¼, ¼). The electron leaves the cell, and the hole's periodic images are removed by this study's own solution of Komsa and Pasquarello's model, with the layers' calculated optical permittivities. That leaves a lone hole at its nearest interface, with the thick layer on each side going on for ever, and with any layer of under 8.5 Å between them as it is. No layer has free carriers. The defect has the lowest form that a search found near its site, from starts that were built by rule or proposed by learned potentials. It's named as it was built, and its bonds show what it became. Only a few of the added and near atoms have a hole. Most near ones were picked for a bond to an added atom or for the largest change of their potential in our DFT code, so they aren't typical. Each charge has the spin that a search for lower electronic states found in our DFT code, and keeps it with the hole. Of the charges that stayed at the defect, those given are up to three that HSE06 has lowest as the Fermi level crosses the gap of monoclinic HfO₂, with the one at its top, and the neutral one of a bare O vacancy. None under −4 was tried, and those over +4 only for some impurities and added protons. The defect's own images are removed by that model too, with static permittivities, and its cell is lined up with the clean stack at the far atoms. Each binding energy is calculated as a difference from the same line in a gas, and put on an absolute scale by the measured Si 2p at 107.3 eV in SiH₄ (as given in Ozaki, arXiv:1607.05544, 2016). A shift uses no measured value. The valence edge of monoclinic HfO₂ is its bulk's, at the layer's middle in the clean stack, in each functional's own bands, and a crystal's includes spin–orbit coupling. Its distance from this cell's last filled level is our DFT code's, with r²SCAN's for PBEsol. A measurement from the Fermi level is higher by that level's height over the edge. Against measurements, this study's HSE06 values (r²SCAN's at metals) were off on average by 0.32 eV (28.4%) in 55 shifts of atoms at interfaces or defects (with the right sign in 50 of the 51 of 0.3 eV or more), 0.33 eV (12.1%) in 16 shifts between layers (with the right sign in 16 of the 16 of 0.3 eV or more) and 0.42 eV (42% of a typical shift of 1 eV) in 38 lines counted from another element's or from a metal's Fermi level. Our marks are 25% with nine right signs in ten for each of the first two groups, and 0.5 eV for the third. By those, the first misses. Without GeO₂'s values, whose miss led us to change Ge's PAW file, the first group was 0.29 eV (26.6%) off, and the first misses. 49 more measured values have no calculated one. A measured peak's assignment to a bonding is itself often inferred, and some were measured on another shell, as Ga's and Ge's 3d. Of the shifts in the first two groups, Si's 36 were 0.20 eV (10.8%) off. As a test of the frozen core, HSE06's shifts between gas molecules were set against all-electron ΔSCF in PySCF: Si 2p was, on average over 5 shifts, 0.26 eV (12%) too large. Each value is one atom's, in one small model, and atoms of one bonding differ by a few tenths of an eV in a glass. The core is frozen but for the hole."], "members": [{"member": "interstitial H, 0.4 Å into the amorphous SiO₂ from interface 1: Si189, 5.5 Å from the defect's centre, with bonds to four O", "HSE06": 0.24, "r²SCAN": 0.24, "PBEsol": 0.22}, {"member": "interstitial H, 1.5 Å into the amorphous SiO₂ from interface 1: Si152, 4.6 Å from the defect's centre, with bonds to four O", "HSE06": 0.24, "r²SCAN": 0.23, "PBEsol": 0.21}, {"member": "interstitial H, 1.5 Å into the amorphous SiO₂ from interface 1: Si166, 2.3 Å from the defect's centre, with bonds to five O", "HSE06": 1.27, "r²SCAN": 1.24, "PBEsol": 1.16}, {"member": "interstitial H, 2.2 Å into the amorphous SiO₂ from interface 1: Si163, 2.2 Å from the defect's centre, with bonds to four O", "note": "With the defect in charge +1, 4 bonds beyond the defect's own atoms have formed or broken, so the changes include a rearrangement of the stack.", "HSE06": 0.28, "r²SCAN": 0.27, "PBEsol": 0.24}, {"member": "interstitial H, 6.7 Å into the amorphous SiO₂ from interface 1: Si168, 3.5 Å from the defect's centre, with bonds to four O", "HSE06": 0.82, "r²SCAN": 0.81, "PBEsol": 0.78}], "agreement": {"margin": 0.1, "all methods": {"on_each_member's_sign": {"agree": 5, "disagree": 0}, "on_each_pair's_order": {"agree": 7, "disagree": 0, "too_close_to_tell": 3}}, "r²SCAN against HSE06": {"on_each_member's_sign": {"agree": 5, "disagree": 0}, "on_each_pair's_order": {"agree": 7, "disagree": 0, "too_close_to_tell": 3}, "mean_difference": -0.012, "mean_absolute_difference_as_percent_of_the_mean_size": 2.1, "mean_absolute_difference_in_changes_between_members_as_percent_of_their_mean_size": 2.3}, "PBEsol against HSE06": {"on_each_member's_sign": {"agree": 5, "disagree": 0}, "on_each_pair's_order": {"agree": 7, "disagree": 0, "too_close_to_tell": 3}, "mean_difference": -0.048, "mean_absolute_difference_as_percent_of_the_mean_size": 8.4, "mean_absolute_difference_in_changes_between_members_as_percent_of_their_mean_size": 7.2}}}, {"quantity": "the change that the defect makes in an atom's Si 2p binding energy, in eV, with the defect in charge −1", "methods_and_checks": ["XPS binding energies by ΔSCF in VASP 6.6.1, with plane waves to 420 eV and PAW potentials, in the screened hybrid HSE06, the meta-GGA r²SCAN and the GGA PBEsol, each self-consistent. A binding energy is the total energy with one core electron taken from one atom, less the ground state's, with the atoms held. The valence electrons relax about the hole. The hole is spherical and has no spin, and the other core electrons are frozen, so there are no multiplets, spin–orbit splittings, satellites or widths. The structures were relaxed beforehand in our DFT code's HSE06. The runs have the one k-point (¼, ¼, ¼). The electron leaves the cell, and the hole's periodic images are removed by this study's own solution of Komsa and Pasquarello's model, with the layers' calculated optical permittivities. That leaves a lone hole at its nearest interface, with the thick layer on each side going on for ever, and with any layer of under 8.5 Å between them as it is. No layer has free carriers. The defect has the lowest form that a search found near its site, from starts that were built by rule or proposed by learned potentials. It's named as it was built, and its bonds show what it became. Only a few of the added and near atoms have a hole. Most near ones were picked for a bond to an added atom or for the largest change of their potential in our DFT code, so they aren't typical. Each charge has the spin that a search for lower electronic states found in our DFT code, and keeps it with the hole. Of the charges that stayed at the defect, those given are up to three that HSE06 has lowest as the Fermi level crosses the gap of monoclinic HfO₂, with the one at its top, and the neutral one of a bare O vacancy. None under −4 was tried, and those over +4 only for some impurities and added protons. The defect's own images are removed by that model too, with static permittivities, and its cell is lined up with the clean stack at the far atoms. Each binding energy is calculated as a difference from the same line in a gas, and put on an absolute scale by the measured Si 2p at 107.3 eV in SiH₄ (as given in Ozaki, arXiv:1607.05544, 2016). A shift uses no measured value. The valence edge of monoclinic HfO₂ is its bulk's, at the layer's middle in the clean stack, in each functional's own bands, and a crystal's includes spin–orbit coupling. Its distance from this cell's last filled level is our DFT code's, with r²SCAN's for PBEsol. A measurement from the Fermi level is higher by that level's height over the edge. Against measurements, this study's HSE06 values (r²SCAN's at metals) were off on average by 0.32 eV (28.4%) in 55 shifts of atoms at interfaces or defects (with the right sign in 50 of the 51 of 0.3 eV or more), 0.33 eV (12.1%) in 16 shifts between layers (with the right sign in 16 of the 16 of 0.3 eV or more) and 0.42 eV (42% of a typical shift of 1 eV) in 38 lines counted from another element's or from a metal's Fermi level. Our marks are 25% with nine right signs in ten for each of the first two groups, and 0.5 eV for the third. By those, the first misses. Without GeO₂'s values, whose miss led us to change Ge's PAW file, the first group was 0.29 eV (26.6%) off, and the first misses. 49 more measured values have no calculated one. A measured peak's assignment to a bonding is itself often inferred, and some were measured on another shell, as Ga's and Ge's 3d. Of the shifts in the first two groups, Si's 36 were 0.20 eV (10.8%) off. As a test of the frozen core, HSE06's shifts between gas molecules were set against all-electron ΔSCF in PySCF: Si 2p was, on average over 5 shifts, 0.26 eV (12%) too large. Each value is one atom's, in one small model, and atoms of one bonding differ by a few tenths of an eV in a glass. The core is frozen but for the hole."], "members": [{"member": "interstitial H, 0.8 Å into the amorphous SiO₂ from interface 1: Si152, bonded to the added H, with bonds to four O and one H", "HSE06": -1.09, "r²SCAN": -1.06, "PBEsol": -1.02}, {"member": "interstitial H, 1.3 Å into the amorphous SiO₂ from interface 1: Si189, bonded to the added H, with bonds to three O and one H", "HSE06": -1.75, "r²SCAN": -1.73, "PBEsol": -1.62}, {"member": "interstitial H, 1.5 Å into the amorphous SiO₂ from interface 1: Si166, bonded to the added H, with bonds to three O and one H", "note": "With the defect in charge −1, Si166 lies 1.3 Å from its own site in the clean stack.", "HSE06": -0.98, "r²SCAN": -0.97, "PBEsol": -0.9}, {"member": "interstitial H, 2.3 Å into the amorphous SiO₂ from interface 1: Si163, bonded to the added H, with bonds to three O and one H", "note": "With the defect in charge −1, O211 lies 2.0 Å from its own site in the clean stack; 7 bonds beyond the defect's own atoms have formed or broken, so the changes include a rearrangement of the stack.", "HSE06": -1.2, "r²SCAN": -1.2, "PBEsol": -1.12}, {"member": "interstitial H, 5.2 Å into the amorphous SiO₂ from interface 2: Si168, bonded to the added H, with bonds to four O and one H", "HSE06": -2.02, "r²SCAN": -1.98, "PBEsol": -1.91}], "agreement": {"margin": 0.1, "all methods": {"on_each_member's_sign": {"agree": 5, "disagree": 0}, "on_each_pair's_order": {"agree": 8, "disagree": 0, "too_close_to_tell": 2}}, "r²SCAN against HSE06": {"on_each_member's_sign": {"agree": 5, "disagree": 0}, "on_each_pair's_order": {"agree": 9, "disagree": 0, "too_close_to_tell": 1}, "mean_difference": 0.02, "mean_absolute_difference_as_percent_of_the_mean_size": 1.4, "mean_absolute_difference_in_changes_between_members_as_percent_of_their_mean_size": 3.6}, "PBEsol against HSE06": {"on_each_member's_sign": {"agree": 5, "disagree": 0}, "on_each_pair's_order": {"agree": 9, "disagree": 0, "too_close_to_tell": 1}, "mean_difference": 0.094, "mean_absolute_difference_as_percent_of_the_mean_size": 6.7, "mean_absolute_difference_in_changes_between_members_as_percent_of_their_mean_size": 5.5}}}]}